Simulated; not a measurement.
{"formula": "ZnAl2S4", "space_group": "Fd-3m", "property": "point defect", "of": {"defect": "Zn on Al's site"}, "method": {"name": "HSE06 supercell at one k-point, with the atoms held where r²SCAN left them after a search in PBEsol, and corrected for its size", "program": "VASP 6.6.1, with our DFT code for the band gap and the permittivities, and pydefect 0.10.1 for the correction", "known_error": "This sort of defect wasn't checked systematically, but donors' levels deeper than 0.1 eV were 0.3 eV from measured ones on average, and anion vacancies' 0.5 eV; it binds localised holes less deeply than our study in r²SCAN, by up to 2 eV in the widest gaps."}, "notes": ["Charges from +1 to −1 were calculated, in a supercell of 56 atoms whose images lie 10.0 Å apart. There, at one mean-value k-point, away from Γ, VASP relaxed seven defect structures with PBEsol, and then, with r²SCAN, the best at each charge that the defect held. A relaxation stops, often at its first step in the second functional, once it is predicted to gain under 4 meV more in the first or 8 meV in the second, and that gain is counted. One that runs out of steps may have up to 50 meV left. The size correction (after Kumagai and Oba) uses a static permittivity of 10.6.", "Only the nearest neighbours are listed, so longer bonds may be left out.", "The remaining notes are on the crystal's structure and ground state.", "The gap in r²SCAN is typically 20 to 30% too narrow, by our tests."], "caution": "Some of these results are doubtful; see the notes after them.", "structure": {"origin_choice": 2, "cell": {"a": 10.017}, "sites": [["Zn", "8a", 0.125, 0.125, 0.125], ["Al", "16d", 0.5, 0.5, 0.5], ["S", "32e", 0.2593, 0.2593, 0.2593]], "relaxed_in": "r²SCAN", "starting_structure": "a measured one from the Crystallography Open Database"}, "values": {"host_band_gap_eV": 3.43, "stable_charges": [0, -1], "further_charges_may_be_stable": true, "transition_levels": [{"charges": "0/-1", "above_valence_band_eV": 0.55, "below_conduction_band_eV": 2.88}]}, "ground_state": {"method": "r²SCAN", "program": "our DFT code", "energy_above_hull_meV_per_atom": 0, "magnetic_order": "none"}, "notes_on_the_results": {"notes": ["VASP then ran HSE06 on three of the defect's structures and on the perfect cell, with the atoms held. Those are the states that were stable in r²SCAN or might become so, and the hybrid hasn't tested any other charge. The valence-band top is the perfect cell's highest level, moved by r²SCAN's step from its k-point to the true top, and the gap of 3.4 eV is HSE06's by our DFT code.", "As the Fermi level rises through the gap, the defect's charge goes from 0 to −1. (0/−1) lies 0.55 eV above the valence-band top and 2.88 eV below the conduction-band bottom. No positive state was found to be stable in the gap (but no starting structure put a second hole into the first one's distortion).", "Counting from the valence-band top, the study from r²SCAN's energies, in the same gap, has (0/−1) at 0.76 eV. That study's energy at a charge of 0 isn't plain r²SCAN's, whose self-interaction tends to spread a carrier. The trapped hole's energy is taken from its orbital, as calculated in the same structure without that carrier.", "At a charge of −1, it has 6 S at 2.49 Å, where Al had 6 S at 2.41 Å. At a charge of 0, with one unpaired electron and 41% of the atoms' spin on two S, it has 6 S at 2.48 Å, where Al had 6 S at 2.41 Å.", "At a charge of 0 a carrier has a wide orbital, which in so small a cell gains up to 0.13 eV too much by exchange with itself, so it may be bound that much less. With self-interaction taken out, the study in r²SCAN traps a hole 0.76 eV from the valence-band top, at a charge of 0. Methods can differ by half an eV or more on such a carrier, even on one structure.", "HSE06 often makes so wide a gap too narrow, by a few tenths of an eV or, in the widest, by over 2 eV, so levels may lie further from one edge or both than is given, and one just inside the true gap may be missed."]}, "run_times": {"this_property": ["Our DFT code, r²SCAN single point (14 atoms, 4×4×4 k-mesh): 5 s on 4 vCPUs (Intel Xeon).", "Our DFT code, HSE06 single point with band energies (14 atoms, 4×4×4 k-mesh, bands at 1 k-point): 45 s on 16 vCPUs (Intel Xeon).", "Our DFT code, r²SCAN single point with band energies (14 atoms, 4×4×4 k-mesh, bands at 4 k-points): 5 s on 4 vCPUs (Intel Xeon).", "Our DFT code, r²SCAN DFPT Γ-point phonons, permittivity and Born charges with their ground state (14 atoms, 4×4×4 k-mesh, further k-points of its own for the field's response): 23 s on 16 vCPUs (Intel Xeon).", "pydefect, finite-size charge corrections, 14 runs: 2 to 4 s each on 4 vCPUs, summing to 38 s.", "Its runs, timed or not, include those on the perfect crystal, and the semilocal search for the defect's structures."]}}